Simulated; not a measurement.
{"formula": "ScInO3", "space_group": "R-3", "property": "spin–orbit splittings at the band edges", "method": {"name": "r²SCAN with spin–orbit coupling", "program": "dft", "known_error": "In our tests on 11 semiconductors with no atom heavier than tellurium, r²SCAN's split-off energies were typically 5% under the measured ones (in Carrier and Wei, arXiv:cond-mat/0403409), while its gaps are usually too narrow, and its spin splittings have had only one test against measurement (Sakano et al., arXiv:1205.3005)."}, "notes": ["The bands, and so the gap, were made self-consistent with spin–orbit coupling, with no atom moved.", "The crystal has an inversion, which with time reversal keeps every level twofold, so no band's spins are split.", "Coordinates of k are in the reciprocal axes of the conventional cell.", "The remaining notes are on the crystal's structure and ground state.", "The gap in r²SCAN is typically 20 to 30% too narrow, by our tests."], "values": {"r²SCAN_gap_without_the_coupling_eV": 3.9, "r²SCAN_gap_with_the_coupling_eV": 3.9, "valence_top_at": "near k = (0.48, −0.38, 0.14)", "conduction_bottom_at": "Γ", "valence_spin_splitting_meV": 0, "valence_spin_splitting_coefficient_α_eV_Å": 0, "conduction_spin_splitting_meV": 0, "conduction_spin_splitting_coefficient_α_eV_Å": 0}, "structure": {"cell": {"a": 5.418, "c": 14.41}, "sites": [["Sc", "6c", 0, 0, 0.1455], ["In", "6c", 0, 0, 0.3579], ["O", "18f", 0.0083, 0.3029, 0.7519]], "relaxed_in": "r²SCAN", "starting_structure": "a calculated one from the Open Quantum Materials Database"}, "ground_state": {"method": "r²SCAN", "program": "dft", "energy_above_hull_meV_per_atom": 37, "magnetic_order": "none"}, "notes_on_the_results": {"notes": ["Without the coupling, neither edge is a threefold level that lies clear of the other bands, so no split-off energy is given."]}, "run_times": {"this_property": ["r²SCAN+SOC single point with band energies (10 atoms, 98 k-points, with a search for the band edges): 48 s on 16 vCPUs (AMD EPYC)."]}}